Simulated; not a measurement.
{"material": "amorphous SiO₂/largely crystalline HfO₂ with an oxide layer of 50% B and 50% Pa, at 3.6×10¹⁴ cations/cm²", "family": "thinner and thicker dipole layers between amorphous silica and largely crystalline hafnia", "design": {"dopant": "Pa", "codopant": "B", "share": 50, "cations": 4}, "added_cations_1e14_per_cm2": {"B": 1.81, "Pa": 1.81}, "method": "Learned potentials made this structure. NEP89 quenched the two films, and PET-MAD relaxed them, and then, with every mass set to 25 u, melted the middle of the stack at 5000 K, held it at 3200 K for 4.5 ps, cooled it to 1400 K in 9 ps and then to 100 K, and relaxed it. r²SCAN at 500 eV (PAW, Γ point, dipole correction) then relaxed it for up to 12 steps, towards 0.12 eV/Å. Atoms tagged 0 stayed where the potentials put them, and those tagged 2 moved as one body. The undoped stacks' and crystalline oxides' values were calculated beforehand in the DFT code, with the same PAW files. A threshold shift is the vacuum step of a blank, which is the same stack with a layer of HfO₂, less this stack's. The blank's layer has as many cations as this one. What HSE06 adds to the blank is taken from a blank with eight. No cell was tested for whether bonds still join the silica to the hafnia.", "check_against_measurements": "At this dose the method failed its check. With La, Al and Y, mean shifts from the blank were 0.165 V off, where predicting no shift gives 0.166, though the three came out in the measured order. From the stack with no layer, which wasn't the check's zero, they were 0.05 V off. The measured values were interpolated or scaled from other doses, and the other elements and quantities are unchecked at this one. No measured shift was compared for B. No measured shift was compared for Pa.", "limits": "There is no silicon channel, gate metal or fixed charge, and the layer was put at the interface by hand. The potentials have no explicit long-range electrostatics. PET-MAD's energies favour large dipoles more than r²SCAN's do, so it probably exaggerates differences between layers. The slab's free faces can set its gap. The melt's height is fixed by an assumed volume for each oxide, which the added thickness mostly repeats.", "note": "This is one small glass. Its step scatters from glass to glass by 0.6 to 1.2 V, depending on the layer, so only the mean of many is a prediction. A state's shares are as the DFT code divides it among the atoms, and another division would give other shares.", "zero_of_the_shifts": "The blank only adds HfO₂ to HfO₂, which should shift nothing, yet its vacuum step lies 0.21 ± 0.05 V from that of the stack with no layer, for an unknown cause. So the zero of these shifts is unsure by about that much, and those from the blank were mostly more negative than the measured ones.", "threshold_shift_of_all_cells_V": {"mean": -0.231, "standard_error": 0.065, "cells": 126, "mean_from_the_stack_with_no_layer": -0.014}, "r2SCAN": {"vacuum_step_hafnia_less_silica_eV": -2.471, "slab_gap_eV": 2.675, "highest_filled_state_shares": {"O": 0.92, "Si": 0.02, "Hf": 0.01, "B": 0.01, "Pa": 0.05}, "lowest_empty_state_shares": {"O": 0.09, "Si": 0.0, "Hf": 0.01, "B": 0.0, "Pa": 0.9}, "threshold_shift_V": 1.282, "largest_force_left_eV_per_angstrom": 0.1, "dopants": {"B": {"effective_coordination_number": 2.98, "oxygen_bond_angstrom": 1.373, "share_of_its_oxygens_on_Si": 0.0, "share_of_its_oxygens_on_Hf": 0.4}, "Pa": {"effective_coordination_number": 5.01, "oxygen_bond_angstrom": 2.154, "share_of_its_oxygens_on_Si": 0.27, "share_of_its_oxygens_on_Hf": 0.55}}, "Si_O_Si_bridges": 39, "oxygens_on_one_Si": 18, "O_O_bonds": 0}, "structure_from_the_learned_potentials": {"cell_angstrom": [10.5, 10.5, 28.0], "elements": "O O Si O O O O O O O Si O O O Si Si O O Si Si O O Si Si O O Si O Si Si O Si Si Si Si Si O Si Si O Si O Si O O O O O Si O O O O O O Si O O O O O O O Si O O Si O O O O O O Hf Hf Hf O O O Hf O O O O O Hf O O O Hf Hf Hf O O O Hf O O O O O Hf O O O O O O O Hf O O O O Hf O Hf O O Hf Hf O O O Hf O O O O O Hf O Hf Hf Hf Hf O Hf O O O Hf O Hf B Pa O B O Pa O O O O O O", "tags": "101000101101001011110110100000111000111111111010111100001000001000010111221122212111221111121222212112122121221211111212211122222221111211122221111111111111", "positions_angstrom": [[8.533, 8.873, 10.104], [10.096, 2.97, 6.159], [10.145, 1.107, 13.283], [10.276, 7.886, 8.282], [8.275, 9.634, 7.639], [0.673, 5.413, 7.401], [8.657, 5.548, 9.972], [6.567, 9.819, 5.494], [1.2, 6.345, 9.827], [0.413, 2.092, 14.357], [7.968, 6.648, 6.508], [7.62, 0.827, 10.724], [10.433, 0.871, 7.704], [6.603, 4.826, 8.5], [7.5, 9.764, 11.021], [10.237, 1.318, 6.149], [8.926, 4.335, 13.405], [0.464, 0.777, 11.93], [7.698, 2.065, 11.761], [1.636, 5.1, 10.734], [8.426, 7.992, 5.652], [3.535, 2.04, 11.196], [3.462, 2.15, 15.965], [3.906, 7.888, 8.058], [4.667, 7.648, 12.15], [9.047, 0.356, 5.524], [1.273, 0.52, 8.535], [5.052, 3.951, 6.678], [8.095, 9.594, 6.026], [8.754, 8.41, 8.591], [6.843, 5.112, 11.67], [5.176, 8.01, 10.676], [3.123, 2.651, 9.774], [2.573, 0.771, 5.995], [4.541, 2.48, 7.129], [5.128, 10.182, 6.159], [5.032, 0.204, 13.253], [2.662, 5.258, 13.636], [1.269, 9.952, 11.356], [0.522, 8.611, 11.84], [7.022, 5.549, 10.023], [5.986, 9.4, 10.686], [7.838, 5.479, 12.94], [2.772, 4.225, 9.977], [8.694, 6.752, 12.465], [2.347, 10.496, 7.43], [6.296, 2.512, 12.389], [4.578, 6.407, 7.909], [9.424, 4.12, 10.087], [0.304, 4.182, 10.922], [6.176, 6.906, 10.059], [8.412, 3.145, 10.819], [7.896, 7.128, 8.077], [5.435, 1.147, 6.841], [3.135, 2.264, 6.333], [9.962, 4.317, 7.121], [1.131, 9.985, 9.741], [4.354, 2.448, 8.736], [2.32, 7.533, 7.819], [6.473, 6.124, 6.151], [8.878, 5.3, 6.398], [1.109, 0.936, 5.314], [3.994, 8.298, 9.609], [0.96, 6.769, 8.295], [9.624, 3.639, 8.568], [4.681, 8.892, 7.044], [5.628, 5.337, 7.302], [1.813, 1.915, 9.174], [3.78, 10.468, 5.235], [2.749, 9.914, 11.954], [3.226, 1.479, 14.537], [1.264, 5.076, 14.577], [5.688, 5.561, 20.754], [6.942, 2.059, 22.336], [10.086, 3.902, 14.886], [5.596, 1.791, 18.45], [8.411, 5.563, 20.941], [5.688, 2.06, 20.754], [5.65, 0.31, 22.71], [0.966, 0.11, 15.729], [5.649, 7.316, 22.71], [1.905, 9.003, 14.672], [1.46, 10.481, 18.952], [7.275, 5.845, 14.471], [0.396, 3.812, 22.702], [9.527, 7.311, 21.229], [6.741, 8.378, 15.454], [10.032, 7.274, 19.044], [4.91, 1.872, 16.632], [2.171, 1.686, 18.975], [4.42, 2.17, 12.896], [6.945, 9.058, 22.336], [8.39, 9.042, 17.576], [3.163, 2.062, 20.95], [5.691, 9.056, 20.752], [9.525, 3.811, 21.228], [0.396, 0.311, 22.703], [6.002, 9.373, 17.466], [8.412, 9.06, 20.942], [7.053, 3.244, 18.384], [7.932, 9.47, 12.538], [4.275, 7.314, 21.24], [1.881, 6.27, 17.399], [8.092, 7.309, 22.759], [2.837, 3.811, 22.762], [4.933, 5.965, 17.853], [5.649, 3.814, 22.711], [10.108, 0.707, 16.978], [8.09, 3.811, 22.754], [1.688, 9.06, 22.335], [9.605, 3.794, 19.062], [0.395, 7.311, 22.703], [4.504, 3.668, 19.05], [2.264, 1.467, 16.881], [0.198, 5.425, 18.477], [1.752, 3.861, 18.635], [8.902, 2.105, 18.008], [0.439, 5.555, 20.746], [9.062, 3.07, 16.321], [1.689, 5.559, 22.334], [6.944, 5.561, 22.335], [10.101, 10.237, 14.185], [4.446, 8.913, 15.727], [9.943, 7.524, 14.807], [9.526, 0.312, 21.23], [3.16, 9.064, 20.95], [2.836, 0.312, 22.765], [3.161, 5.563, 20.948], [0.435, 2.059, 20.748], [8.092, 0.31, 22.757], [4.277, 0.312, 21.241], [9.418, 0.47, 19.26], [9.508, 8.416, 13.006], [10.341, 9.334, 18.533], [6.343, 5.067, 18.81], [4.277, 3.814, 21.239], [4.016, 0.765, 19.125], [1.356, 7.182, 15.554], [7.678, 6.154, 17.931], [0.438, 9.056, 20.748], [8.409, 2.06, 20.941], [1.69, 2.061, 22.334], [2.835, 7.311, 22.763], [3.28, 4.845, 17.694], [5.684, 8.883, 16.208], [3.888, 9.08, 13.595], [3.053, 6.668, 14.422], [7.288, 9.822, 17.688], [9.987, 5.579, 16.528], [8.166, 6.963, 16.076], [3.686, 4.03, 13.462], [8.695, 1.691, 12.991], [7.28, 0.7, 17.983], [2.121, 5.656, 12.154], [3.292, 3.762, 16.113], [0.781, 8.822, 16.814]]}, "structure_after_r2SCAN": {"cell_angstrom": [10.5, 10.5, 28.0], "elements": "O O Si O O O O O O O Si O O O Si Si O O Si Si O O Si Si O O Si O Si Si O Si Si Si Si Si O Si Si O Si O Si O O O O O Si O O O O O O Si O O O O O O O Si O O Si O O O O O O Hf Hf Hf O O O Hf O O O O O Hf O O O Hf Hf Hf O O O Hf O O O O O Hf O O O O O O O Hf O O O O Hf O Hf O O Hf Hf O O O Hf O O O O O Hf O Hf Hf Hf Hf O Hf O O O Hf O Hf B Pa O B O Pa O O O O O O", "tags": "101000101101001011110110100000111000111111111010111100001000001000010111221122212111221111121222212112122121221211111212211122222221111211122221111111111111", "positions_angstrom": [[8.499, 8.841, 10.108], [10.096, 2.97, 6.159], [10.074, 0.959, 13.259], [10.276, 7.886, 8.282], [8.275, 9.634, 7.639], [0.673, 5.413, 7.401], [8.615, 5.511, 10.038], [6.567, 9.819, 5.494], [1.228, 6.3, 9.821], [0.36, 1.932, 14.309], [7.968, 6.648, 6.508], [7.6, 0.786, 10.71], [10.433, 0.871, 7.704], [6.603, 4.826, 8.5], [7.477, 9.729, 11.026], [10.237, 1.318, 6.149], [8.802, 4.298, 13.302], [0.338, 0.622, 11.885], [7.661, 2.008, 11.756], [1.624, 5.043, 10.731], [8.426, 7.992, 5.652], [3.543, 1.866, 11.148], [3.276, 1.78, 15.857], [3.906, 7.888, 8.058], [4.585, 7.58, 12.134], [9.047, 0.356, 5.524], [1.273, 0.52, 8.535], [5.052, 3.951, 6.678], [8.095, 9.594, 6.026], [8.754, 8.41, 8.591], [6.677, 4.951, 11.582], [5.154, 7.971, 10.68], [3.128, 2.596, 9.776], [2.573, 0.771, 5.995], [4.541, 2.48, 7.129], [5.128, 10.182, 6.159], [4.956, -0.022, 13.252], [2.551, 4.999, 13.641], [1.149, 9.803, 11.311], [0.362, 8.458, 11.735], [6.978, 5.51, 10.004], [5.958, 9.359, 10.747], [7.6, 5.338, 12.887], [2.796, 4.161, 10.046], [8.299, 6.744, 12.533], [2.347, 10.496, 7.43], [6.241, 2.382, 12.411], [4.578, 6.407, 7.909], [9.393, 4.083, 10.094], [0.282, 4.143, 10.916], [6.183, 6.895, 10.082], [8.398, 3.084, 10.828], [7.896, 7.128, 8.077], [5.435, 1.147, 6.841], [3.135, 2.264, 6.333], [9.962, 4.317, 7.121], [1.126, 9.935, 9.704], [4.354, 2.448, 8.736], [2.32, 7.533, 7.819], [6.473, 6.124, 6.151], [8.878, 5.3, 6.398], [1.109, 0.936, 5.314], [3.992, 8.294, 9.608], [0.96, 6.769, 8.295], [9.624, 3.639, 8.568], [4.681, 8.892, 7.044], [5.628, 5.337, 7.302], [1.794, 1.907, 9.185], [3.78, 10.468, 5.235], [2.596, 9.752, 12.007], [3.038, 1.115, 14.426], [1.088, 4.824, 14.491], [5.424, 5.121, 20.625], [6.678, 1.619, 22.206], [9.874, 3.656, 14.778], [5.375, 1.364, 18.325], [8.147, 5.123, 20.811], [5.424, 1.62, 20.624], [5.386, -0.13, 22.581], [0.871, -0.263, 15.685], [5.385, 6.876, 22.58], [1.718, 8.64, 14.541], [1.232, 10.081, 18.911], [6.97, 5.532, 14.422], [0.132, 3.372, 22.573], [9.263, 6.871, 21.099], [6.303, 7.967, 15.424], [9.753, 6.863, 18.915], [4.734, 1.519, 16.504], [1.939, 1.287, 18.866], [4.367, 1.937, 12.862], [6.681, 8.618, 22.206], [8.183, 8.663, 17.336], [2.899, 1.622, 20.82], [5.427, 8.616, 20.623], [9.261, 3.371, 21.098], [0.132, -0.129, 22.573], [5.79, 8.99, 17.486], [8.148, 8.62, 20.812], [6.804, 2.842, 18.283], [7.938, 9.47, 12.545], [4.011, 6.874, 21.111], [1.615, 5.88, 17.347], [7.828, 6.87, 22.629], [2.573, 3.372, 22.633], [4.629, 5.599, 17.854], [5.385, 3.374, 22.581], [9.998, 0.383, 16.903], [7.826, 3.371, 22.625], [1.424, 8.62, 22.206], [9.346, 3.386, 18.932], [0.131, 6.871, 22.573], [4.241, 3.228, 18.924], [2.131, 1.054, 16.798], [-0.074, 5.023, 18.334], [1.488, 3.45, 18.528], [8.689, 1.725, 17.83], [0.175, 5.115, 20.617], [8.848, 2.708, 16.169], [1.425, 5.119, 22.205], [6.68, 5.121, 22.206], [10.013, 10.066, 14.133], [4.135, 8.875, 15.78], [9.732, 7.304, 14.791], [9.262, -0.128, 21.1], [2.896, 8.624, 20.82], [2.572, -0.128, 22.635], [2.897, 5.123, 20.819], [0.171, 1.619, 20.618], [7.828, -0.13, 22.628], [4.013, -0.128, 21.112], [9.126, 0.007, 19.126], [9.406, 8.277, 12.98], [10.133, 8.931, 18.435], [6.098, 4.672, 18.685], [4.013, 3.374, 21.109], [3.792, 0.348, 18.998], [1.185, 6.852, 15.491], [7.388, 5.753, 17.726], [0.174, 8.617, 20.618], [8.145, 1.62, 20.812], [1.426, 1.621, 22.205], [2.571, 6.872, 22.634], [3.016, 4.454, 17.621], [5.357, 8.593, 16.224], [3.745, 8.913, 13.587], [2.967, 6.33, 14.536], [7.091, 9.454, 17.535], [9.74, 5.227, 16.382], [7.911, 6.675, 15.934], [3.541, 3.748, 13.449], [8.652, 1.642, 13.013], [7.096, 0.332, 17.738], [2.094, 5.561, 12.182], [3.051, 3.376, 16.039], [0.682, 8.479, 16.763]]}, "run_times": ["melt and quench of 2 cells with the learned potential PET-MAD, 64 runs (156 atoms): 2,902 to 4,770 s each on 4 vCPUs (AMD EPYC).", "r²SCAN relaxation, 127 runs (156 atoms): 248 to 3,036 s each on 16 vCPUs (AMD EPYC, Intel Xeon).", "HSE06 single point, 4 runs (156 atoms): 382 to 562 s each on 16 vCPUs (AMD EPYC)."]}